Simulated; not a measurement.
{"formula": "Ca2NbN3", "space_group": "C2/c", "property": "spin–orbit splittings at the band edges", "method": {"name": "r²SCAN with spin–orbit coupling", "program": "dft", "known_error": "In our tests on 11 semiconductors with no atom heavier than tellurium, r²SCAN's split-off energies were typically 5% under the measured ones (in Carrier and Wei, arXiv:cond-mat/0403409), while its gaps are usually too narrow, and its spin splittings have had only one test against measurement (Sakano et al., arXiv:1205.3005)."}, "notes": ["The bands, and so the gap, were made self-consistent with spin–orbit coupling, with no atom moved.", "The crystal has an inversion, which with time reversal keeps every level twofold, so no band's spins are split.", "Coordinates of k are in the reciprocal axes of the conventional cell.", "The remaining notes are on the crystal's structure and ground state.", "The gap in r²SCAN is typically 20 to 30% too narrow, by our tests."], "caution": "The crystal's structure or ground state is in some doubt; see the notes after the results.", "structure": {"cell": {"a": 10.343, "b": 6.724, "c": 5.949, "beta": 116.94}, "sites": [["Ca", "8f", 0.1672, 0.0837, 0.0798], ["Nb", "4e", 0, 0.4195, 0.25], ["N", "4e", 0, 0.1332, 0.25], ["N", "8f", 0.1416, 0.4385, 0.0617]], "relaxed_in": "r²SCAN", "starting_structure": "a guess, made by putting other elements into another crystal's structure, and relaxing or resizing it with learned potentials"}, "values": {"r²SCAN_gap_without_the_coupling_eV": 1.44, "r²SCAN_gap_with_the_coupling_eV": 1.44, "valence_top_at": "Γ", "conduction_bottom_at": "near k = (0.56, 0, −0.31)", "valence_spin_splitting_meV": 0, "valence_spin_splitting_coefficient_α_eV_Å": 0, "conduction_spin_splitting_meV": 0, "conduction_spin_splitting_coefficient_α_eV_Å": 0}, "ground_state": {"method": "r²SCAN", "program": "dft", "energy_above_hull_meV_per_atom": 17, "magnetic_order": "none"}, "notes_on_the_results": {"notes": ["Without the coupling, neither edge is a threefold level that lies clear of the other bands, so no split-off energy is given.", "The remaining notes are on the crystal's structure and ground state.", "The crystal lies 17 meV per atom above another structure of this formula, one from our own calculations in space group Cc."]}, "run_times": {"this_property": ["r²SCAN+SOC single point with band energies (12 atoms, 48 k-points, with a search for the band edges over many further k-points): 11 s on 16 vCPUs (AMD EPYC)."]}}